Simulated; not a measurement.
{"formula": "CaAl4S7", "space_group": "Pmn2_1", "property": "point defect", "of": {"defect": "Al vacancy", "site": ["Al", "4b", 0.2493, 0.8352, 0.7341]}, "method": {"name": "r²SCAN supercell at one k-point, searched from several starting structures in PBEsol, corrected for its size, and set against HSE06's band edges", "program": "VASP 6.6.1, with our DFT code for the band edges and the permittivity, and pydefect 0.10.1 for the correction"}, "notes": ["The remaining notes are on the crystal's structure and ground state.", "The gap in r²SCAN is typically 20 to 30% too narrow, by our tests."], "caution": "Some of these results are doubtful; see the notes after them.", "values": {"host_band_gap_eV": 4.52, "stable_charges": [3, 2, 1, -1, -3], "transition_levels": [{"charges": "+3/+2", "above_valence_band_eV": 0.29, "below_conduction_band_eV": 4.23}, {"charges": "+2/+1", "above_valence_band_eV": 0.75, "below_conduction_band_eV": 3.77}, {"charges": "+1/-1", "above_valence_band_eV": 1.82, "below_conduction_band_eV": 2.7}, {"charges": "-1/-3", "above_valence_band_eV": 2.6, "below_conduction_band_eV": 1.91}], "formation_energy_with_fermi_level_at_valence_band_top_eV": {"+3": -0.68, "+2": -0.39, "+1": 0.36, "0": 2.56, "-1": 4.0, "-2": 6.81, "-3": 9.21}, "formation_energy_with_fermi_level_in_mid_gap_eV": 1.74, "growth_for_these_energies": {"favours_the_defect": "most", "chemical_potentials_from_elements_at_0_K_eV": {"Al": -3.11}, "in_equilibrium_with": ["the phases into which the crystal would decompose, in its place", "elemental S", "solid Al₂S₃ from the Materials Project"]}, "opposite_growth": {"chemical_potentials_from_elements_at_0_K_eV": {"Al": 0.0}, "in_equilibrium_with": ["the phases into which the crystal would decompose, in its place", "elemental Al"], "adds_to_formation_energy_eV": 3.11}, "unpaired_electrons": {"+3": 0, "+2": 1, "+1": 0, "-1": 0, "-3": 0}, "capture_of_a_carrier": {"charge_before": 1, "captures": "electron", "zero_phonon_line_eV": 2.32, "relaxation_energy_eV": 1.81, "mean_phonon_energy_meV": null, "huang_rhys_factor": null, "classical_barrier_to_nonradiative_capture_eV": null, "emission_peak_if_radiative_eV": null, "emission_width_at_300_K_eV": null}}, "structure": {"cell": {"a": 15.119, "b": 6.263, "c": 6.065}, "sites": [["Ca", "2a", 0, 0.0793, 0], ["Al", "4b", 0.1203, 0.6522, 0.2228], ["Al", "4b", 0.2493, 0.8352, 0.7341], ["S", "2a", 0, 0.812, 0.3603], ["S", "4b", 0.1184, 0.7286, 0.8612], ["S", "4b", 0.1191, 0.3064, 0.3114], ["S", "4b", 0.2448, 0.8176, 0.3543]], "relaxed_in": "r²SCAN", "starting_structure": "a guess, made by putting other elements into another crystal's structure, and relaxing or resizing it with learned potentials"}, "ground_state": {"method": "r²SCAN", "program": "our DFT code", "energy_above_hull_meV_per_atom": 53, "magnetic_order": "none"}, "notes_on_the_results": {"notes": ["Charges from +3 to −3 were calculated, in a supercell of 96 atoms whose images lie 12.5 Å apart. There, at one mean-value k-point, away from Γ, VASP relaxed 46 defect structures with PBEsol, and then, with r²SCAN, the best at each charge that the defect held. A relaxation stops, often at its first step in the second functional, once it is predicted to gain under 4 meV more in the first or 8 meV in the second, and that gain is counted. One that runs out of steps may have up to 50 meV left. The size correction (after Kumagai and Oba) uses a static permittivity of 6.9 to 8.2 by axis. Of two sites it is on the one that is lowest at a charge of −3, by 0.21 eV in PBEsol. Its other charges were started only there, and on another site its levels may differ.", "Aligned by the mean electrostatic potential, HSE06's valence-band top lies 0.45 eV below r²SCAN's, and its conduction-band bottom 0.16 eV above r²SCAN's, whose gap is 3.92 eV with the supercell's settings. Unless it is said below, a deep level stays put while those edges move, so its depth changes by that edge's shift.", "The level (+1/−1) takes more than one electron at once (negative U), and there the charge 0 lies 0.38 eV higher. The level (−1/−3) takes more than one electron at once (negative U), and there the charge −2 lies 0.21 eV higher.", "At a charge of −3, one S atom nearby moves 1.0 Å away from the site, and then has 1 Al at 2.16 Å and 2 Ca at 2.77 to 3.02 Å, while one other S atom moves 0.5 Å away from the site. At a charge of −1, one S atom nearby moves 1.2 Å, and then has 1 S at 2.09 Å and 1 Al at 2.27 Å, while 2 other S atoms move 0.6 to 0.9 Å. At a charge of +1, one S atom nearby moves 2.4 Å, into the empty site, and then has 2 S at 2.05 to 2.09 Å. At a charge of +2, with one unpaired electron and 79% of the atoms' spin on two S, one S atom nearby moves 2.4 Å, into the empty site, and then has 2 S at 2.03 to 2.10 Å. At a charge of +3, one S atom nearby moves 2.5 Å, into the empty site, and then has 3 S at 2.02 to 2.20 Å.", "These energies put the crystal 53 meV per atom above its competing phases of other formulas, so it is taken as level with them, which narrows the chemical potentials' range or fixes them.", "At a charge of +1 the defect can capture an electron from the conduction-band bottom, which frees 2.32 eV. The atoms then rearrange, by 17.4 amu^½ Å in mass-weighted distance, and give 1.81 eV to phonons, so the emission peaks at 0.51 eV. Of that relaxation, 0.15 eV is the correction for the cell's size, mostly for the ions' polarisation beyond it. The motion and its forces are only those within the cell. An atom moves by 1.5 Å or more, so that distance is too long if a like site lies nearer. By the forces that set off that motion, the phonons' mean energy is 25 meV, and so the Huang–Rhys factor is 72. That makes the band 0.50 eV wide at half its height in the cold, and 0.75 eV at 300 K. The two states' parabolas cross 0.04 eV up, which is the classical barrier to capture without light. Any error in HSE06's gap passes into these energies. This capture is at the level (+1/0), 2.20 eV above the valence-band top and 2.32 eV below the conduction-band bottom. That isn't among the levels above, since the state at a charge of 0 misses being stable by 0.38 eV where it comes nearest. In that state, with one unpaired electron and 63% of the atoms' spin on one S, one S atom nearby moves 1.3 Å, and then has 1 S at 2.13 Å and 1 Al at 2.34 Å. One pair of parabolas doesn't describe so long a move, so the phonons' energy, the Huang–Rhys factor and the barrier can't be trusted. By these energies so much of what the capture frees goes to phonons that it would hardly give light, so its peak and width are only for information. In our tests in GaN, this method's emission peaks were 0.15 to 0.9 eV too low.", "At a charge of −1 or above, the vacancy's holes can bond the anions around it in many ways. So further starting structures brought those anions together, or moved one towards the empty site. The most promising new structures, if any, were also relaxed in r²SCAN, and count where it finds them clearly lower. A still lower one isn't ruled out. That near the valence-band top, and at so high a charge, (+3/+2) may not lie in the gap at all, given the error of the correction for the cell's size.", "With the Fermi level less than 0.23 eV above the valence-band top, or less than 1.45 eV below the conduction-band bottom, its energy is below zero, so it would form until it had pushed the Fermi level back. No growth is in equilibrium with so unstable a crystal. Its own atoms' chemical potentials are on average 0.05 eV higher than those that are used, and one element's may be many times that, which would shift the formation energies, but not the levels.", "The size correction reaches 1.8 eV, so the energy at a charge of −3 is less sure. The level (+3/+2) lies inside r²SCAN's own valence band, and would leave the gap if it moved with that edge to HSE06's. By this method, the last hole at a charge of +3 is bound hardly more deeply, if at all, than one that traps itself in the perfect crystal, which gains 0.45 eV with its self-interaction avoided. So it may belong or pass to the host, and that charge may not be stable. At a charge of +3 it has in effect become S on Al's site beside a vacancy of S. No barrier to that change was calculated, so a plain vacancy may persist, with other levels. Only the nearest neighbours are listed, so longer bonds may be left out. HSE06 often makes so wide a gap too narrow, by a few tenths of an eV or, in the widest, by over 2 eV, so levels may lie further from one edge or both than is given, and one just inside the true gap may be missed. The edges' error also passes into the formation energies of charged states, and of those with a shallow or localised carrier."], "on_the_method": {"known_error": "This sort of defect wasn't checked systematically, but donors' levels deeper than 0.1 eV were 0.4 eV from measured ones on average, and anion vacancies' 0.6 eV; formation energies were 0.5 eV off for Schottky and Frenkel pairs, nearly all in halides, and a like calculation of neutral oxygen vacancies was 0.8 eV off."}}, "run_times": {"this_property": ["Our DFT code, r²SCAN single point (24 atoms, 18 k-points): 22 s on 4 vCPUs (AMD EPYC).", "Our DFT code, HSE06 single point with band energies (24 atoms, 12 k-points, bands at 5 k-points): 2.7 min on 16 vCPUs (AMD EPYC).", "Our DFT code, r²SCAN single point with band energies (24 atoms, 36 k-points, bands at 4 k-points): 35 s on 4 vCPUs (AMD EPYC).", "Our DFT code, r²SCAN DFPT Γ-point phonons, permittivity and Born charges with their ground state (24 atoms, 18 k-points, further k-points of its own for the field's response): 76 s on 16 vCPUs (AMD EPYC).", "pydefect, finite-size charge corrections, 51 runs: 2 to 4 s each on 4 vCPUs, summing to 2.1 min.", "Its runs, timed or not, include those on the perfect crystal, and any on an element, but not those behind its hull of competing phases."]}}